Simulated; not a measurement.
{"material": "Pm-3m SrTl(111) on P6₃/mmc La(0001)", "family": "joints between two conductors", "design": {"substrate": "La", "film": "SrTl", "fit": 1}, "method": "One abrupt interface between two stoichiometric slabs in vacuum, at 0 K, with the film strained to the substrate. Indices are on the axes of each space group's standard setting. Each crystal was relaxed beforehand in r²SCAN+rVV10 in VASP. The learned potential PET-MAD ranked its faces and endings, and with D3 chose the arrangement, and but for magnetic metals and some other magnets set the film's thinning and inner displacements and each slab's far face, which DFT holds as they are. r²SCAN+rVV10 in our DFT code (PAW, 480 eV, dipole correction) relaxed up to 6 Å on each side of the interface, and the same atoms of each slab alone, for up to three pairs of endings. The values are those of the pair with the highest work of separation less the cost of its two cuts, which is the potential's less what the bare slabs gain in DFT.", "check_against_measurements": {"summary": "The works were compared with published values for 30 pairs. The 6 pairs of solid elements, whose values rest on estimated surface energies, were 0.27 J/m² off (root mean square), but the 24 of a metal on a carbide, nitride or boride, mostly measured as liquid drops and then raised by 28% (the median by which the solid metals' calculated surface energies exceed their liquids' measured surface tensions), were 1.3 J/m² too high on average, and their differences hardly beat predicting none (1.15 against 1.26 J/m²). The work functions of 41 faces, nearly all of elements, were 0.31 eV off, and 0.11 eV too low on average. Works between other compounds, and the distance, are unchecked. About a fifth of the library was added after this comparison: most of its magnets, ordered alloys and semimetals, every crystal of over 24 atoms, and those with Pr, Nd or a noble gas.", "properties": {"work of separation": {"bar": "missed, with an error in a change of 1.18 J/m², against a bar of 0.45 and 1.44 for predicting no change", "least_change_taken_as_resolved": "1.45 J/m²"}, "contact potential": {"bar": "missed, with an error in a change of 0.41 eV, against a bar of 0.30 and 0.82 for predicting no change", "least_change_taken_as_resolved": "0.45 eV"}}}, "warnings": ["Nothing tests how far the two crystals would react in time, or whether this interface could be grown. Other faces, endings or oxygen contents can give very different values."], "caution": "Some of these results are doubtful; see the notes after them.", "substrate": {"formula": "La", "space_group": "P6_3/mmc", "lattice_lengths_A": [3.75, 3.75, 11.956], "face": "(0001)", "cells_in_the_ending": 1, "outer_planes_before_relaxing": "La, La at 3.0 Å", "bare_work_function_eV": 3.35}, "film": {"formula": "SrTl", "space_group": "Pm-3m", "lattice_lengths_A": [4.033, 4.033, 4.033], "face": "(111)", "cells_in_the_ending": 1, "outer_planes_before_relaxing": "Tl, Sr at 1.2 Å, Tl at 2.3 Å", "on_the_relaxed_bare_face": "each element's outermost atom lies at a depth of 0.0 Å for Tl and 0.8 Å for Sr", "note": "The lattice lengths are the unstrained crystal's, and the bare levels the strained film's.", "bare_work_function_eV": 3.52}, "fit": "3 cells of SrTl(111) on 7 of La(0001), with [1-21] along [5-4-10], in 85.3 Å² and 58 atoms; the film is strained by +0.4% and +0.4% in the plane and +0.0% along its normal", "values": {"work_of_separation_J_per_m2": 1.61, "shortest_distance_across_A": 3.13, "contact_potential_eV": 0.17}, "standard_errors": {}, "definitions": {"work_of_separation_J_per_m2": "The energy to part the interface into two relaxed slabs, with the film still strained.", "shortest_distance_across_A": "The shortest distance between an atom of the substrate and one of the film.", "contact_potential_eV": "The film's work function less the substrate's, on the bare faces that join."}, "search": ["the learned potential PET-MAD, with D3's dispersion, relaxed 32 placings of 2 pairs of endings, and has a work of separation of 1.59 J/m² for this one", "La ends, before relaxing and in one cell of its face, in La, La at 3.0 Å", "SrTl ends, before relaxing and in one cell of its face, in Tl, Sr at 1.2 Å, Tl at 2.3 Å"], "other_endings": ["in the same DFT with SrTl ending in Sr, Tl at 1.2 Å, Sr at 2.3 Å, which ranks 0.51 J/m² behind: contact potential −0.86 eV and work of separation 1.10 J/m², with a bare work function of 2.49 eV for SrTl and Tl–La nearest across (its joined cell's furthest atom, of La, moved 0.79 Å)"], "bonding": "shortest distance across 3.13 Å (Tl–La, the film's atom first); contacts within 1.17 times their covalent radii and 0.7 Å of both atoms' shortest: Tl–La 18.8 per nm² at 3.13–4.05 Å, Sr–La 5.9 per nm² at 3.73–3.99 Å", "structure": {"cell_A": [[-1.875, 9.743, 0.0], [-7.501, -6.496, 0.0], [0.0, 0.0, 34.56]], "symbols": "La La La La La La La La La La La La La La La La La La La La La La La La La La La La Sr Tl Sr Tl Sr Tl Sr Tl Sr Tl Sr Tl Sr Tl Sr Tl Sr Tl Sr Tl Sr Tl Sr Tl Sr Tl Sr Tl Sr Tl", "substrate_atoms": 28, "positions_from_the_learned_potential_A": [[-5.62, -1.09, 6.64], [-5.61, -3.26, 9.41], [-3.88, -1.59, 12.55], [-6.02, -3.12, 15.12], [-7.5, 2.16, 6.64], [-7.49, -0.01, 9.41], [-5.98, 1.22, 12.95], [-8.05, 0.04, 16.26], [-3.75, 2.16, 6.64], [-3.74, -0.01, 9.41], [-2.26, 1.17, 12.39], [-3.51, 0.79, 16.1], [-5.62, 5.41, 6.64], [-5.61, 3.24, 9.41], [-4.33, 4.57, 12.24], [-6.15, 3.45, 15.41], [-7.5, -4.34, 6.64], [-9.36, 3.24, 9.41], [-7.68, 4.61, 12.34], [-0.51, 0.07, 14.71], [-1.87, 5.41, 6.64], [-1.86, 3.24, 9.41], [-7.78, -1.85, 12.36], [-2.28, 3.77, 14.63], [-1.87, -1.09, 6.64], [-3.74, 6.48, 9.41], [-2.02, 7.43, 12.59], [-4.61, 6.72, 15.19], [-5.23, -1.24, 27.92], [-8.36, -0.17, 26.85], [-7.73, -3.41, 25.64], [-5.23, -1.25, 24.49], [-8.35, -0.16, 23.32], [-7.85, -3.37, 22.07], [-5.23, -1.42, 21.03], [-8.33, -0.23, 19.8], [-8.01, -3.51, 18.47], [-5.27, -1.36, 17.68], [-8.98, 3.09, 27.92], [-2.73, 0.92, 26.85], [-3.98, 7.41, 25.64], [-8.98, 3.08, 24.49], [-2.72, 0.92, 23.32], [-3.91, 7.51, 22.14], [-8.88, 3.17, 21.04], [-2.76, 0.92, 19.94], [-3.82, 7.64, 18.69], [-8.68, 3.13, 17.64], [-3.36, 4.17, 27.92], [-6.48, 5.25, 26.85], [-5.85, 2.0, 25.64], [-3.35, 4.17, 24.49], [-6.47, 5.25, 23.32], [-5.81, 1.91, 22.22], [-3.46, 4.26, 20.99], [-6.46, 5.37, 18.62], [-5.78, 1.93, 18.9], [-3.57, 4.34, 17.51]], "relaxed_positions_A": [[-5.62, -1.09, 6.64], [-5.61, -3.26, 9.41], [-3.75, -2.17, 12.34], [-6.01, -3.6, 15.51], [-7.5, 2.16, 6.64], [-7.49, -0.01, 9.41], [-5.52, 0.91, 12.91], [-7.7, -0.06, 16.44], [-3.75, 2.16, 6.64], [-3.74, -0.01, 9.41], [-1.91, 0.93, 12.41], [-2.87, 0.78, 16.46], [-5.62, 5.41, 6.64], [-5.61, 3.24, 9.41], [-3.82, 4.21, 12.28], [-5.66, 3.4, 15.5], [-7.5, -4.34, 6.64], [-9.36, 3.24, 9.41], [-7.35, 4.21, 12.38], [-0.01, -0.3, 14.82], [-1.87, 5.41, 6.64], [-1.86, 3.24, 9.41], [-7.4, -2.25, 12.31], [-1.94, 3.73, 14.87], [-1.87, -1.09, 6.64], [-3.74, 6.48, 9.41], [-1.7, 7.16, 12.49], [-4.3, 6.71, 15.27], [-4.87, -1.17, 28.14], [-8.0, -0.09, 27.06], [-7.37, -3.34, 25.85], [-4.87, -1.17, 24.71], [-7.99, -0.09, 23.54], [-7.57, -3.26, 22.31], [-4.86, -1.4, 21.14], [-7.96, -0.12, 20.15], [-7.68, -3.35, 18.84], [-4.88, -1.43, 17.65], [-8.62, 3.16, 28.14], [-2.38, 0.99, 27.06], [-3.62, 7.49, 25.85], [-8.62, 3.16, 24.71], [-2.37, 1.0, 23.54], [-3.51, 7.61, 22.28], [-8.49, 3.29, 21.21], [-2.39, 0.93, 20.2], [-3.4, 7.65, 18.86], [-8.32, 3.31, 17.74], [-3.0, 4.24, 28.14], [-6.13, 5.32, 27.06], [-5.49, 2.08, 25.85], [-2.99, 4.24, 24.71], [-6.12, 5.33, 23.54], [-5.45, 1.91, 22.36], [-3.18, 4.33, 21.18], [-6.14, 5.4, 18.99], [-5.45, 1.96, 19.03], [-3.22, 4.41, 17.69]], "largest_force_eV_per_A": 0.072}, "notes_on_the_results": {"warnings": ["The joined cell has rearranged, moving an atom of La in La by 1.5 Å, and another search could end elsewhere.", "In the joined cell, through much of the slab of La, some distances between neighbours have changed by about 0.3 Å beyond any strain, so it may no longer have the structure that is named."]}, "run_times": ["structure search with the learned potential PET-MAD and D3 (58 atoms): 95 s on 16 vCPUs (Intel Xeon).", "r²SCAN+rVV10 relaxation of a slab in our DFT code, 3 runs (28 to 58 atoms): 150 to 1,853 s each on 16 vCPUs (AMD EPYC, Intel Xeon).", "r²SCAN+rVV10 single point of a slab in our DFT code, 3 runs (28 to 58 atoms): 83 to 346 s each on 16 vCPUs (AMD EPYC).", "r²SCAN+rVV10 relaxation of a slab in our DFT code, 2 runs (30 atoms): 18 to 40 s each on 16 vCPUs (AMD EPYC, Intel Xeon).", "r²SCAN+rVV10 single point of a slab in our DFT code, 2 runs (30 atoms): 29 to 59 s each on 16 vCPUs (AMD EPYC)."]}